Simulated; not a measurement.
{"material": "A free film of wurtzite (P6₃mc) AlN with (10-10) faces, 6 layers of cations thick, in a 3×2 cell, at its crystal's own lattice, bare, doped with 1 × (1 In for Al) in the cell", "series": ["A free film of wurtzite (P6₃mc) AlN with (10-10) faces, 6 layers of cations thick, in a 3×2 cell, at its crystal's own lattice, bare, doped with 1 × (a dopant's neutral group) in the cell. What changes is the dopant."], "method": "Plane-wave PAW DFT in VASP 6.6.1, with static nuclei and a 600 eV cutoff, on a neutral periodic film of Al71InN72 with 14 Å of vacuum and a dipole correction. It was cut from the crystal's r²SCAN+rVV10 structure (indexed on a cell of 3.102, 3.102 and 4.970 Å at 90.0°, 90.0° and 120.0°), with a face of 9.305 × 9.939 Å at 90.0°. Energies are on a 2×1 k-mesh that is shifted off Γ. Levels are on a 2×2 one with Γ, which can miss a band's edge, and so are HSE06's energies, as differences from r²SCAN+rVV10's. One-shot HSE06 is HSE06's energy and levels on r²SCAN+rVV10's orbitals, without self-consistency. There is no vibrational energy, substrate or electrode. The cell has 72 cation sites, 12 in each layer, so the dopants aren't dilute. At each depth the learned potential PET-MAD, with an electrostatic term of ours, searched their sites and surroundings, from the undoped film's r²SCAN+rVV10 structure. The dopants stay in the named layers of cations, or for an anion beside them, and anything that only balances their charge may lie about a layer further. The middle is only 2 layers under a face's, so it isn't the bulk. It is both central layers, which dopants may share, so the sign of the vacuum's step there can depend on which the search took. r²SCAN+rVV10 relaxed the lowest few, with every atom free and steps from PET-MAD, and the other functionals' values are single points on the lowest that keeps the phase, or failing that the lowest. For the solution energy the undoped film takes up 1 cation of wurtzite InN and gives off 1 cation of wurtzite AlN. By our own mark, a doped film keeps its phase if the bonds of the half of its cations that lie furthest from the dopants are, as vectors, within 0.16 Å of the undoped film's on average.", "known_errors": ["r²SCAN+rVV10's segregation energies, against 4 estimated from annealed surfaces (Y in ZrO2 and Al2O3, Ca in MgO and Mg in Al2O3): 143% off on average (our mark is 50%), and 3 are too large in size; 4 of 4 have the right sign. This missed our marks. Their trends across dopants, and the solution energies, are unchecked.", "The crystals' ionisation energies in HSE06, one-shot or self-consistent, against 9 from photoemission on oxides and GaN: 7% off on average (our mark is 10%), and 3 are too large in size; the changes between them are 71% off (mark 50%), and 24 of 27 go the right way. This missed our marks.", "A search with twice the effort, from another seed, found a lower form, by over 0.05 eV a cell, in 3 of 35 of the dopants' depths that keep their phase. The largest gain was 1.05 eV a cell, or 70% of their mean solution energy.", "In PBEsol, Quantum ESPRESSO's energies for each area differ from VASP's by 1.1% on average, in 82 of our bare films.", "On average over the 39 of our bare AlN films that had both, one-shot HSE06 differs from self-consistent HSE06 by 0.2% in the energy for each area, +0.12 eV (+1.9%) in the ionisation energy and +0.01 eV (+0.3%) in the gap.", "A dopant's own empty level may be further off. One-shot gaps are wider than self-consistent ones by 10% in TiO2, 32% in CeO2, and within 5% of them in our other compounds that had both.", "A doped film often has several nearly tied forms, and which is lowest can change the vacuum's step by 1 eV, or as much as its whole size."], "thickness_at_the_crystal's_density_nm": 1.61, "segregation_energy_eV_per_In": {"about": "The film's energy with the dopants there, over that with them in its middle.", "in the top layer": {"r²SCAN+rVV10": -0.726, "r²SCAN": -0.756, "PBEsol": -0.693, "LDA": -0.618, "one-shot HSE06": -0.693, "methods_agree_on_the_sign": "yes"}, "in the second layer": {"r²SCAN+rVV10": -0.135, "r²SCAN": -0.14, "PBEsol": -0.113, "LDA": -0.109, "one-shot HSE06": -0.121, "methods_agree_on_the_sign": "yes"}}, "about_the_edges": "Against the vacuum beside each face. The film's own edges are its last filled and first empty levels, wherever in the film they lie.", "the_undoped_film's_own_edges_eV": {"r²SCAN+rVV10": {"top": {"ionisation_energy": 5.85, "electron_affinity": 2.64}, "bottom": {"ionisation_energy": 5.85, "electron_affinity": 2.64}, "gap": 3.21}, "one-shot HSE06": {"top": {"ionisation_energy": 6.46, "electron_affinity": 2.48}, "bottom": {"ionisation_energy": 6.46, "electron_affinity": 2.48}, "gap": 3.97}}, "about_the_sites": "Coordinations are Hoppe's effective ones, with their weighted bond lengths, and charges are Bader's.", "with_the_dopants": {"in the top layer": {"search": "PET-MAD relaxed 178 starts, of which 0 left the phase, and r²SCAN+rVV10 relaxed 1. Of PET-MAD's starts, 4 came from the forms that like dopants or hosts take.", "r²SCAN+rVV10_change_in_the_bonds_far_from_them_A": 0.0, "that_change_in_each_layer_from_the_top_A": [0.07, 0.02, 0.0, 0.0, 0.0, 0.0], "solution_energy_eV_per_In": {"r²SCAN+rVV10": -0.109, "r²SCAN": -0.097, "PBEsol": -0.104, "LDA": -0.145, "one-shot HSE06": -0.07, "methods_agree_on_the_sign": "yes"}, "change_from_the_undoped_film_in_the_top's_vacuum_over_the_bottom's_eV": {"r²SCAN+rVV10": -0.17, "r²SCAN": -0.17, "PBEsol": -0.14, "LDA": -0.13}, "the_film's_own_edges_eV": {"r²SCAN+rVV10": {"top": {"ionisation_energy": 5.68, "electron_affinity": 3.52}, "bottom": {"ionisation_energy": 5.85, "electron_affinity": 3.68}, "gap": 2.17}, "one-shot HSE06": {"top": {"ionisation_energy": 6.29, "electron_affinity": 3.25}, "bottom": {"ionisation_energy": 6.46, "electron_affinity": 3.42}, "gap": 3.04}}, "r²SCAN+rVV10_sites": [{"what": "In", "depth_under_the_top_layer_A": -0.63, "coordination": 3.0, "bond_A": 2.073, "bader_charge_e": 1.45}]}, "in the second layer": {"search": "PET-MAD relaxed 176 starts, of which 0 left the phase, and r²SCAN+rVV10 relaxed 2. Of PET-MAD's starts, 2 came from the forms that like dopants or hosts take. The others ended +0.15 eV from this one.", "r²SCAN+rVV10_change_in_the_bonds_far_from_them_A": 0.0, "that_change_in_each_layer_from_the_top_A": [0.05, 0.06, 0.02, 0.0, 0.0, 0.0], "solution_energy_eV_per_In": {"r²SCAN+rVV10": 0.482, "r²SCAN": 0.519, "PBEsol": 0.475, "LDA": 0.364, "one-shot HSE06": 0.502, "methods_agree_on_the_sign": "yes"}, "change_from_the_undoped_film_in_the_top's_vacuum_over_the_bottom's_eV": {"r²SCAN+rVV10": -0.08, "r²SCAN": -0.08, "PBEsol": -0.08, "LDA": -0.07}, "the_film's_own_edges_eV": {"r²SCAN+rVV10": {"top": {"ionisation_energy": 5.76, "electron_affinity": 2.69}, "bottom": {"ionisation_energy": 5.84, "electron_affinity": 2.77}, "gap": 3.08}, "one-shot HSE06": {"top": {"ionisation_energy": 6.37, "electron_affinity": 2.53}, "bottom": {"ionisation_energy": 6.45, "electron_affinity": 2.61}, "gap": 3.84}}, "r²SCAN+rVV10_sites": [{"what": "In", "depth_under_the_top_layer_A": 2.16, "coordination": 3.9, "bond_A": 2.109, "bader_charge_e": 1.51}]}, "in the middle": {"search": "PET-MAD relaxed 176 starts, of which 0 left the phase, and r²SCAN+rVV10 relaxed 1. Of PET-MAD's starts, 2 came from the forms that like dopants or hosts take.", "r²SCAN+rVV10_change_in_the_bonds_far_from_them_A": 0.01, "that_change_in_each_layer_from_the_top_A": [0.02, 0.03, 0.06, 0.02, 0.01, 0.0], "solution_energy_eV_per_In": {"r²SCAN+rVV10": 0.617, "r²SCAN": 0.659, "PBEsol": 0.588, "LDA": 0.473, "one-shot HSE06": 0.623, "methods_agree_on_the_sign": "yes"}, "change_from_the_undoped_film_in_the_top's_vacuum_over_the_bottom's_eV": {"r²SCAN+rVV10": -0.04, "r²SCAN": -0.04, "PBEsol": -0.04, "LDA": -0.04}, "the_film's_own_edges_eV": {"r²SCAN+rVV10": {"top": {"ionisation_energy": 5.81, "electron_affinity": 2.63}, "bottom": {"ionisation_energy": 5.85, "electron_affinity": 2.67}, "gap": 3.18}, "one-shot HSE06": {"top": {"ionisation_energy": 6.42, "electron_affinity": 2.48}, "bottom": {"ionisation_energy": 6.46, "electron_affinity": 2.51}, "gap": 3.95}}, "r²SCAN+rVV10_sites": [{"what": "In", "depth_under_the_top_layer_A": 4.86, "coordination": 4.0, "bond_A": 2.096, "bader_charge_e": 1.54}]}}, "r²SCAN+rVV10_structure_with_the_dopants_in_the_top_layer": {"cell_A": [[9.305, 0.0, 0.0], [0.0, 9.939, 0.0], [0.0, 0.0, 28.4]], "fractional_positions": {"In": "0.3336 0.2583 0.7537", "N": "0.3335 0.4629 0.7516; 0.6680 0.9354 0.7481; 0.9992 0.9354 0.7481; 0.0000 0.4370 0.7480; 0.6670 0.4369 0.7479; 0.3336 0.9364 0.7474; 0.8335 0.6851 0.7173; 0.8336 0.1854 0.7172; 0.5016 0.6888 0.7170; 0.1655 0.6888 0.7170; 0.1567 0.1814 0.7167; 0.5104 0.1814 0.7167; 0.1674 0.4384 0.6554; 0.4996 0.4385 0.6554; 0.8336 0.4380 0.6546; 0.8336 0.9386 0.6545; 0.1668 0.9383 0.6541; 0.5004 0.9382 0.6541; 0.3336 0.1882 0.6231; 0.3335 0.6878 0.6228; 0.6670 0.6875 0.6227; 0.0002 0.6876 0.6227; 0.6665 0.1883 0.6227; 0.0006 0.1883 0.6227; 0.3336 0.4382 0.5603; 0.0005 0.4382 0.5601; 0.6667 0.4382 0.5601; 0.3336 0.9383 0.5599; 0.0002 0.9382 0.5599; 0.6670 0.9382 0.5599; 0.5000 0.1882 0.5284; 0.1671 0.1882 0.5284; 0.5002 0.6881 0.5283; 0.1670 0.6881 0.5283; 0.8336 0.1883 0.5283; 0.8336 0.6880 0.5283; 0.8336 0.4382 0.4655; 0.1670 0.4382 0.4655; 0.5002 0.4382 0.4655; 0.1669 0.9382 0.4654; 0.5003 0.9382 0.4654; 0.8336 0.9382 0.4653; 0.6669 0.1883 0.4338; 0.0003 0.1883 0.4338; 0.6669 0.6883 0.4338; 0.0003 0.6883 0.4338; 0.3336 0.6883 0.4338; 0.3336 0.1883 0.4338; 0.6670 0.4381 0.3709; 0.0003 0.4381 0.3709; 0.3336 0.4381 0.3709; 0.6670 0.9381 0.3708; 0.0003 0.9381 0.3708; 0.3336 0.9381 0.3708; 0.8336 0.1886 0.3393; 0.8336 0.6886 0.3393; 0.1670 0.1886 0.3393; 0.5003 0.1886 0.3393; 0.1670 0.6886 0.3393; 0.5003 0.6886 0.3393; 0.8337 0.4360 0.2761; 0.1670 0.4360 0.2761; 0.5003 0.4360 0.2761; 0.8337 0.9360 0.2760; 0.5003 0.9360 0.2760; 0.1670 0.9360 0.2760; 0.0003 0.1867 0.2464; 0.0003 0.6866 0.2463; 0.3337 0.1866 0.2463; 0.3337 0.6866 0.2463; 0.6670 0.1866 0.2463; 0.6670 0.6866 0.2463", "Al": "0.3335 0.7584 0.7408; 0.6681 0.7603 0.7402; 0.9990 0.7603 0.7402; 0.9969 0.2612 0.7398; 0.6702 0.2612 0.7398; 0.1647 0.4991 0.7207; 0.5022 0.4992 0.7207; 0.8336 0.9948 0.7206; 0.8335 0.4953 0.7204; 0.5023 0.9928 0.7202; 0.1650 0.9928 0.7202; 0.1674 0.2483 0.6537; 0.4998 0.2483 0.6537; 0.8336 0.7489 0.6528; 0.1667 0.7494 0.6527; 0.5004 0.7493 0.6527; 0.8336 0.2481 0.6527; 0.3335 0.4965 0.6239; 0.0006 0.4961 0.6237; 0.6665 0.4961 0.6237; 0.3336 0.9969 0.6235; 0.0002 0.9970 0.6234; 0.6669 0.9969 0.6234; 0.3336 0.2475 0.5598; 0.3336 0.7476 0.5596; 0.6667 0.2476 0.5596; 0.0004 0.2476 0.5596; 0.6670 0.7475 0.5595; 0.0002 0.7475 0.5595; 0.8336 0.4972 0.5287; 0.5001 0.4973 0.5287; 0.1671 0.4972 0.5287; 0.1670 0.9973 0.5285; 0.5002 0.9973 0.5285; 0.8336 0.9973 0.5285; 0.5001 0.2473 0.4652; 0.1670 0.2473 0.4652; 0.8336 0.2473 0.4652; 0.5002 0.7473 0.4652; 0.1670 0.7473 0.4652; 0.8336 0.7473 0.4652; 0.0003 0.4977 0.4342; 0.6669 0.4977 0.4342; 0.3336 0.4977 0.4342; 0.0003 0.9977 0.4341; 0.6669 0.9977 0.4341; 0.3336 0.9977 0.4341; 0.6670 0.2466 0.3703; 0.0003 0.2466 0.3703; 0.6670 0.7466 0.3703; 0.3336 0.2466 0.3703; 0.0003 0.7466 0.3703; 0.3336 0.7466 0.3703; 0.8336 0.4990 0.3407; 0.5003 0.4990 0.3407; 0.1669 0.4989 0.3407; 0.5003 0.9990 0.3407; 0.8336 0.9990 0.3407; 0.1670 0.9989 0.3406; 0.8336 0.2451 0.2734; 0.1670 0.2451 0.2734; 0.8336 0.7451 0.2734; 0.1670 0.7451 0.2733; 0.5003 0.2451 0.2733; 0.5003 0.7451 0.2733; 0.3336 0.5106 0.2535; 0.0003 0.5106 0.2535; 0.6670 0.5106 0.2535; 0.3337 0.0106 0.2535; 0.0003 0.0107 0.2535; 0.6670 0.0106 0.2535"}}, "run_times": ["a crystal's r²SCAN+rVV10 relaxation in VASP, with steps from PET-MAD, 2 runs (4 atoms): 162 to 5,168 s each on 8 vCPUs (AMD EPYC, Intel Xeon).", "a search of the faces with the learned potential PET-MAD, 4 runs (24 to 144 atoms): 116 to 575 s each on 16 vCPUs (AMD EPYC, Intel Xeon).", "a film's r²SCAN+rVV10 relaxation in VASP, with steps from PET-MAD (24 atoms): 207 s on 16 vCPUs (AMD EPYC).", "a film's r²SCAN+rVV10 relaxation in VASP, with steps from PET-MAD, 5 runs (144 atoms): 991 to 1,591 s each on 32 vCPUs (AMD EPYC, Intel Xeon).", "a search of the dopants' sites with the learned potential PET-MAD, 6 runs (144 atoms): 167 to 308 s each on 32 vCPUs (AMD EPYC, Intel Xeon).", "a search of the dopants' sites with the learned potential PET-MAD, 3 runs (144 atoms): 51 to 115 s each on 8 vCPUs (AMD EPYC).", "a film's single points in VASP, in r²SCAN+rVV10, r²SCAN, PBEsol and the LDA, with Bader's charges by critic2, 4 runs (144 atoms): 2,009 to 3,113 s each on 32 vCPUs (AMD EPYC, Intel Xeon).", "a film's one-shot HSE06 single point in VASP, after one in r²SCAN+rVV10, 4 runs (144 atoms): 2,745 to 3,359 s each on 32 vCPUs (AMD EPYC, Intel Xeon).", "a crystal's single points in VASP, in r²SCAN+rVV10, r²SCAN, PBEsol and the LDA, with Bader's charges by critic2 (24 atoms): 272 s on 16 vCPUs (AMD EPYC).", "a crystal's one-shot HSE06 single point in VASP, after one in r²SCAN+rVV10 (24 atoms): 249 s on 16 vCPUs (Intel Xeon).", "a crystal's single points in VASP, in r²SCAN+rVV10, r²SCAN, PBEsol and the LDA, with Bader's charges by critic2, 2 runs (4 atoms): 229 to 544 s each on 8 vCPUs (AMD EPYC).", "a crystal's one-shot HSE06 single point in VASP, after one in r²SCAN+rVV10, 2 runs (4 atoms): 73 to 423 s each on 8 vCPUs (AMD EPYC)."]}